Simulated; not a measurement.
{"formula": "Li2PbTiO4", "space_group": "Pmn2_1", "property": "band gap", "method": {"name": "HSE06, without phonons or spin–orbit coupling, but for the values that name the coupling", "program": "dft"}, "notes": ["The change that spin–orbit coupling makes to the gap is from HSE06 made self-consistent with it.", "Coordinates of k are in the reciprocal axes of the conventional cell."], "structure": {"cell": {"a": 7.569, "b": 5.123, "c": 5.365}, "sites": [["Li", "4b", 0.2452, 0.1805, 0], ["Pb", "2a", 0, 0.2538, 0.4603], ["Ti", "2a", 0, 0.7112, 0.0085], ["O", "2a", 0, 0.3523, 0.033], ["O", "2a", 0, 0.8089, 0.3369], ["O", "4b", 0.1956, 0.8335, 0.8527]], "relaxed_in": "r²SCAN", "starting_structure": "a calculated one from the Alexandria database"}, "values": {"band_gap_eV": 4.47, "gap_type": "indirect", "valence_top_at": "zone-boundary point k = (0.5, 0.5, 0.5)", "conduction_bottom_at": "zone-boundary point k = (0.5, 0.5, 0)", "least_direct_gap_eV": 4.64, "least_direct_gap_at": "zone-boundary point k = (0.5, 0, 0.5)", "band_gap_with_spin_orbit_eV": 4.14, "least_direct_gap_with_spin_orbit_eV": 4.23}, "ground_state": {"method": "r²SCAN", "program": "dft", "energy_above_hull_meV_per_atom": 79, "band_gap_eV": 3.8, "band_gap_with_spin_orbit_eV": 3.47, "magnetic_order": "none"}, "notes_on_the_results": {"on_the_method": {"known_error": "In our tests on 35 oxides of early transition metals to which it gave over 4 eV, HSE06's gap was always wider than the measured one, mostly an edge of absorption, by 1.0 eV on average."}}, "run_times": {"this_property": ["HSE06 single point with band energies, 2 runs (16 atoms, 24 k-points): 17 s (bands at 3 k-points) and 30 s (bands at 6 k-points) on 16 vCPUs (Intel Xeon).", "HSE06+SOC single point with band energies (16 atoms, 24 k-points, bands at 3 k-points): 2.3 min on 16 vCPUs (Intel Xeon).", "Together these used 50 vCPU-minutes."]}}